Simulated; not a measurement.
{"formula": "SrYPd2", "space_group": "P4/mmm", "property": "orbital make-up of the electronic states", "method": {"name": "r²SCAN, with Löwdin's projections of the states", "program": "our DFT code", "known_error": "In our tests on 61 crystals, our DFT code and VASP agreed within 0.05 eV on a centre and 1 point on a share nine times in ten, but another choice of orbitals often changes a share by 10 to 60% of itself, and typically moves a centre by 0.1 eV, or by 0.3 for an early metal's d and 0.7 for a metal's p."}, "notes": ["Our DFT code projects the states on free atoms' orbitals, made orthogonal by Löwdin's method, and our own script averages over energy, so counts and shares are approximate.", "A shell's centre is the mean energy of the middle 80% of its filled states, over all its element's atoms, and its marks are the means around their 10% and 90% points. Its count includes its share of the bonds, so a formally empty shell has one too.", "Energies are from the Fermi level, and states are counted down to −12 eV, or −17 for Y 4d. A shell may have gaps between its marks, so its centre is a mean and needn't be a level. Weight in a distant band can pull a mark far out, and the centre too.", "Densities of states are of both spins, and are converged to about 5%, except beside narrow peaks and in dips. Those at the Fermi level are averaged over about 0.1 eV, so beside a steep edge they take in its tail.", "The rest of the states lies in shells that aren't named, such as most elements' outer s, or in no orbital, as between the atoms. Most metals' empty p shells aren't projected on, so their neighbours' counts and shares take in part of that weight.", "The empty d shell of Sr is projected on for the shares, and not for the counts.", "The d shells of Sr and Y are wide enough to take in part of the neighbours' states, so their weight in the filled states and at the Fermi level can be too high."], "values": {"filled_shells": {"Y 4d": {"electrons_per_atom": 2.0, "centre_eV": -2.51, "lower_mark_eV": -4.0, "upper_mark_eV": -0.3}, "Pd 4d": {"electrons_per_atom": 9.5, "centre_eV": -3.1, "lower_mark_eV": -3.8, "upper_mark_eV": -2.3}}, "states_at_the_fermi_level_per_eV_per_atom": 0.55, "mean_states_per_eV_per_atom_in_ranges_from_the_fermi_level": {"−1.5 to 0 eV": 0.42, "−0.3 to 0 eV": 0.45, "0 to 0.3 eV": 0.59, "0 to 1.5 eV": 0.61}, "shares_at_the_fermi_level_percent": {"Y 4d": 38, "Sr 4d": 26, "Pd 4d": 11, "the rest": 26}, "states_at_the_fermi_level_per_eV_per_atom_of_its_element": {"Sr 4d": 0.56, "Y 4d": 0.83, "Pd 4d": 0.12}}, "structure": {"cell": {"a": 3.582, "c": 7.335}, "sites": [["Sr", "1a", 0, 0, 0], ["Y", "1b", 0, 0, 0.5], ["Pd", "2h", 0.5, 0.5, 0.2914]], "relaxed_in": "r²SCAN", "starting_structure": "a calculated one from the Alexandria database"}, "ground_state": {"method": "r²SCAN", "program": "our DFT code", "energy_above_hull_meV_per_atom": 19, "magnetic_order": "none"}, "notes_on_the_results": {"notes": ["Within 1.5 eV of the Fermi level the density of states, per eV and atom and averaged over about 0.1 eV, is highest (0.82) at +0.85 eV. Within 1.5 eV of the Fermi level it is lowest (0.23) at −0.50 eV."]}, "run_times": {"this_property": ["Our DFT code, r²SCAN single point with density of states, 2 runs (4 atoms, 500 k-points, 2,916-point k-mesh for the density of states): 23 to 25 s each on 4 vCPUs (AMD EPYC).", "Of these, the runs added for the analysis of the shells (methods run: r²SCAN) used 1.7 vCPU-minutes.", "Of these, the runs added for the analysis of the Fermi level (methods run: r²SCAN) used 92 vCPU-seconds.", "A calculation may also rest on runs that weren't added for it."]}}